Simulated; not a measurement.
{"formula": "Fr4TlSbCl12", "space_group": "P4/mmm", "property": "Mössbauer parameters", "of": {"nucleus": "121Sb"}, "method": {"name": "r²SCAN+rVV10", "program": "dft", "known_error": "In our tests its isomer shifts missed 16 measured ones by 0.5 mm/s on average, and its quadrupole couplings missed 83 measured ones of various elements, three of them Sb's, by 10% in the median."}, "notes": ["The parameters are for atoms at rest. Velocities are for the γ ray of 37.13 keV. The coupling is eQVzz, for the ground level's tabulated quadrupole moment Q of −543 mb (Stone, IAEA, INDC(NDS)-0833, 2021).", "The isomer shift is against InSb, from the density at the nucleus by a straight line that is fitted to the measured shifts of 16 sites. In our tests that line put InSb itself at +0.47 mm/s, and not at zero. How well it ranks similar crystals hasn't been tested.", "Spin–orbit coupling is left out, which can move the gradients at and beside Tl and Sb. In our tests it moved some heavy elements' by next to nothing, and Bi's in Bi₂Se₃ by over half.", "The remaining notes are on the crystal's structure and ground state.", "Nearly all the compounds of Fr from which the hull is built are copies of like elements' compounds, so a missing competing phase is likelier than usual.", "The gap of a halide in r²SCAN+rVV10 is typically 25 to 35% too narrow, by our tests."], "values": {"sites": {"Sb": {"isomer_shift_mm_per_s": 4.55, "quadrupole_coupling_mm_per_s": 0.37, "Vzz_1e21_V_per_m2": -0.83, "asymmetry": 0, "Vzz_axis": "along c (towards a neighbouring Cl)"}}}, "structure": {"cell": {"a": 7.421, "c": 10.357}, "sites": [["Fr", "4i", 0, 0.5, 0.232], ["Tl", "1a", 0, 0, 0], ["Sb", "1d", 0.5, 0.5, 0.5], ["Cl", "2g", 0, 0, 0.2545], ["Cl", "2h", 0.5, 0.5, 0.2689], ["Cl", "4j", 0.2479, 0.2479, 0], ["Cl", "4k", 0.2714, 0.2714, 0.5]], "relaxed_in": "r²SCAN+rVV10", "starting_structure": "a guess, made by putting other elements into another crystal's structure, with its cell estimated from like compounds, by learned potentials and a fit to DFT's volumes"}, "ground_state": {"method": "r²SCAN+rVV10", "program": "dft", "energy_above_hull_meV_per_atom": 0, "magnetic_order": "none"}, "notes_on_the_results": {"notes": ["By Löwdin's projections, Sb's valence shell holds 1.28 s and 2.19 p electrons, of which the p orbital along the axis of Vzz holds 0.73 electrons, and the two across it 0.73 each on average. These counts move charge from anions to cations, so they compare only between sites with like neighbours, and to about 0.03 electron. In our tests an imbalance of under 0.2 electron followed the gradient poorly. In a few test crystals an s electron was worth about −19 mm/s of shift, and a p electron +1."]}, "run_times": {"this_property": ["r²SCAN+rVV10 single point with electric field gradients (18 atoms, 64 k-points): 58 s on 4 vCPUs (Intel Xeon).", "r²SCAN+rVV10 single point (18 atoms, 64 k-points): 68 s on 4 vCPUs (Intel Xeon).", "Together these used 8.4 vCPU-minutes."]}}